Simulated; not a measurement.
{"material": "amorphous Hf₀.₇Ta₀.₃O₂.₁₅ on Ge", "family": "amorphous insulators on silicon, germanium and other cubic channels", "design": {"channel": "Ge", "host": "Hf", "guest": "Ta", "share": 0.3, "nitrogen": 0}, "what": "one periodic stack of amorphous Hf₀.₇Ta₀.₃O₂.₁₅ and Ge(001), with two interfaces", "formula": "Hf28Ta12Ge88O102", "method": "A stack is periodic, with two abrupt interfaces on Ge(001), and has no native oxide, interlayer, hydrogen or fixed charge. The insulator has just enough extra anions to take the electrons of the faces' cut bonds. The insulator was melted and quenched between the faces by the learned potential PET-MAD, with every mass set to 25 u, under restraints that keep the channel whole, its back bonds free of anions, the anions apart and the film unpolarised. Then r²SCAN relaxed it for up to about eight steps at one k-point, with the channel's inner planes held, and lined up the two sides by the potentials at their atoms. The insulator's edges are medians over 6 cells of the glass alone, which PET-MAD quenched and r²SCAN relaxed. They are from PBE0 with 1/ε∞ of exact exchange, in one snapshot of PET-MAD's zero-point and 300 K vibrations. The channel's edges are HSE06's at r²SCAN's lattice, with the valence edge raised as spin–orbit coupling raises r²SCAN's. The code is our DFT code, but for the channel's lattice and spin–orbit shift and the glass's ε∞, which are VASP's.", "check_against_measurements": {"summary": "This method failed its check, against internal photoemission from one group on 12 channels and photoemission from seven groups on silicon. Between channels, a change in the insulator's conduction edge over the channel's valence edge was 0.68 eV off (root mean square), where 0.5 was allowed and predicting no change gives 0.70. A change of insulator was 0.69 eV off for electrons, against 0.64, and 0.87 for holes, against 0.92. Without silica, both were about twice as far off as predicting no change. Against internal photoemission, the conduction edges of insulators other than silica lay 0.5 eV too low on silicon, on average, and 0.5 eV too high on germanium. Barriers for holes were 0.7 eV too high on average, and Al₂O₃'s and HfO₂'s on silicon 0.9 to 2.3 eV too high. Nine of the alloy channels weren't compared, SiGe among them. The channel's gap, which the barrier for electrons subtracts, is unchecked, as are the density, the permittivity and the bonds.", "properties": {}}, "caveats": ["The potential feels no long-range field, and it sets where the ions near the interface end up, and so the interface's dipole. Melting eight pairs again in r²SCAN moved their mean barriers by up to 0.7 eV, and the standard errors leave that out.", "A stack has a gap if r²SCAN gives it over 0.3 eV at its one k-point. The others are averaged in, and the mean is unsound if they are the majority.", "By our own rule, a cell is partly crystallised if its cations' strongest Bragg peak is over half a perfect crystal's. Glassy ones have 0.15 to 0.4 of it, and some lie between.", "The hybrid's gaps of these glasses can miss those of real films by about 2 eV either way. Silica's is 9.9 eV against a measured 8.9 (Afanas'ev and Stesmans, 2000)."], "against_photoemission": "This very pair wasn't compared. In the check's HfO₂ on Ge, the insulator's conduction edge over the channel's valence edge is 0.52 eV above one group's measured value, and the barrier for holes is within 0.1 eV of what follows from that group's gap of the insulator. This design may miss by another amount.", "this_stack": {"electron_barrier_ev": 2.138, "hole_barrier_ev": 3.0, "r2scan_gap_at_one_k_point_ev": 0.527}, "mean_of_all_stacks": {"electron_barrier_ev": 2.142, "hole_barrier_ev": 2.997, "percent_with_a_gap": 100.0}, "partly_crystallised": false, "strongest_bragg_peak_of_the_cations": 0.286, "mean_atom_of_the_channel_faces": {"bonds_to_insulator_anions": 2.125, "bonds_to_insulator_cations": 0.0, "bonds_along_the_face": 0.0, "share_with_under_four_bonds": 0.062}, "largest_force_left_ev_angstrom": 0.052, "quench_ps": 13.8, "structure_from_learned_potential": {"lattice_angstrom": [[11.361, 0.0, 0.0], [0.0, 11.361, 0.0], [0.0, 0.0, 32.348]], "sites_fractional": [["Ge", 0.9978, 0.9847, 0.4512], ["Ge", 0.2569, 0.2718, 0.4386], ["Ge", 0.0406, 0.541, 0.4502], ["Ge", 0.2435, 0.7441, 0.4307], ["Ge", 0.4406, 0.9558, 0.4472], ["Ge", 0.7381, 0.2147, 0.4465], ["Ge", 0.4733, 0.471, 0.4393], ["Ge", 0.7746, 0.7731, 0.4457], ["Ge", 0.122, 0.3894, 0.3958], ["Ge", 0.3636, 0.1156, 0.3988], ["Ge", 0.1103, 0.8766, 0.3941], ["Ge", 0.3787, 0.6181, 0.3928], ["Ge", 0.6245, 0.361, 0.4003], ["Ge", 0.8889, 0.1182, 0.3997], ["Ge", 0.6166, 0.8776, 0.403], ["Ge", 0.8776, 0.6248, 0.3984], ["Ge", 0.9998, 0.2533, 0.3539], ["Ge", 0.2436, 0.997, 0.3519], ["Ge", 0.9944, 0.7461, 0.3506], ["Ge", 0.2498, 0.5004, 0.35], ["Ge", 0.4969, 0.2415, 0.3542], ["Ge", 0.7468, 0.0012, 0.3553], ["Ge", 0.5056, 0.751, 0.3532], ["Ge", 0.7474, 0.4955, 0.3552], ["Ge", 0.125, 0.125, 0.3073], ["Ge", 0.375, 0.375, 0.3073], ["Ge", 0.125, 0.625, 0.3073], ["Ge", 0.375, 0.875, 0.3073], ["Ge", 0.625, 0.125, 0.3073], ["Ge", 0.875, 0.375, 0.3073], ["Ge", 0.625, 0.625, 0.3073], ["Ge", 0.875, 0.875, 0.3073], ["Ge", 0.0, 0.0, 0.2634], ["Ge", 0.25, 0.25, 0.2634], ["Ge", 0.0, 0.5, 0.2634], ["Ge", 0.25, 0.75, 0.2634], ["Ge", 0.5, 0.0, 0.2634], ["Ge", 0.75, 0.25, 0.2634], ["Ge", 0.5, 0.5, 0.2634], ["Ge", 0.75, 0.75, 0.2634], ["Ge", 0.125, 0.375, 0.2195], ["Ge", 0.375, 0.125, 0.2195], ["Ge", 0.125, 0.875, 0.2195], ["Ge", 0.375, 0.625, 0.2195], ["Ge", 0.625, 0.375, 0.2195], ["Ge", 0.875, 0.125, 0.2195], ["Ge", 0.625, 0.875, 0.2195], ["Ge", 0.875, 0.625, 0.2195], ["Ge", 0.0, 0.25, 0.1756], ["Ge", 0.25, 0.0, 0.1756], ["Ge", 0.0, 0.75, 0.1756], ["Ge", 0.25, 0.5, 0.1756], ["Ge", 0.5, 0.25, 0.1756], ["Ge", 0.75, 0.0, 0.1756], ["Ge", 0.5, 0.75, 0.1756], ["Ge", 0.75, 0.5, 0.1756], ["Ge", 0.125, 0.125, 0.1317], ["Ge", 0.375, 0.375, 0.1317], ["Ge", 0.125, 0.625, 0.1317], ["Ge", 0.375, 0.875, 0.1317], ["Ge", 0.625, 0.125, 0.1317], ["Ge", 0.875, 0.375, 0.1317], ["Ge", 0.625, 0.625, 0.1317], ["Ge", 0.875, 0.875, 0.1317], ["Ge", 0.9907, 0.0092, 0.086], ["Ge", 0.2494, 0.2471, 0.088], ["Ge", 0.0049, 0.4914, 0.0874], ["Ge", 0.2414, 0.7649, 0.0844], ["Ge", 0.5069, 0.9944, 0.0857], ["Ge", 0.7436, 0.2574, 0.0878], ["Ge", 0.4989, 0.5088, 0.0877], ["Ge", 0.7542, 0.7471, 0.089], ["Ge", 0.1187, 0.3603, 0.0414], ["Ge", 0.3829, 0.1298, 0.045], ["Ge", 0.1159, 0.8996, 0.0372], ["Ge", 0.3802, 0.6417, 0.0447], ["Ge", 0.6271, 0.3898, 0.0434], ["Ge", 0.8444, 0.1191, 0.0424], ["Ge", 0.6441, 0.8726, 0.0425], ["Ge", 0.8773, 0.6189, 0.0467], ["Ge", 0.9482, 0.2611, 0.9979], ["Ge", 0.2281, 0.0674, 0.9967], ["Ge", 0.9861, 0.7503, 0.0016], ["Ge", 0.2747, 0.4836, 0.0103], ["Ge", 0.4858, 0.278, 0.0039], ["Ge", 0.7934, 0.9509, 0.988], ["Ge", 0.5284, 0.7435, 0.997], ["Ge", 0.7495, 0.5137, 0.9949], ["O", 0.8225, 0.8544, 0.7082], ["O", 0.0343, 0.9991, 0.8062], ["O", 0.6104, 0.8344, 0.6842], ["O", 0.2001, 0.206, 0.9682], ["O", 0.1597, 0.6408, 0.4617], ["O", 0.1178, 0.0928, 0.9014], ["O", 0.0107, 0.4904, 0.7798], ["O", 0.06, 0.3918, 0.922], ["O", 0.6815, 0.7388, 0.9032], ["O", 0.0472, 0.0476, 0.6446], ["O", 0.4507, 0.6603, 0.8952], ["Ta", 0.6276, 0.5517, 0.7466], ["Ta", 0.999, 0.0182, 0.5905], ["O", 0.6548, 0.5505, 0.8542], ["O", 0.2939, 0.9828, 0.6768], ["Ta", 0.0175, 0.451, 0.7213], ["O", 0.8083, 0.2265, 0.8064], ["Hf", 0.3372, 0.0858, 0.7299], ["O", 0.2983, 0.755, 0.8065], ["O", 0.7518, 0.4782, 0.5341], ["O", 0.1282, 0.5241, 0.8461], ["O", 0.3814, 0.3858, 0.988], ["O", 0.923, 0.6076, 0.4828], ["O", 0.9437, 0.8757, 0.8954], ["O", 0.3376, 0.841, 0.4602], ["Ta", 0.1414, 0.3854, 0.8117], ["O", 0.8385, 0.7224, 0.8453], ["Hf", 0.2338, 0.6805, 0.6835], ["O", 0.1791, 0.2845, 0.8558], ["O", 0.3097, 0.5171, 0.6941], ["O", 0.1581, 0.047, 0.7398], ["O", 0.3432, 0.748, 0.6413], ["Hf", 0.8656, 0.7257, 0.9148], ["Hf", 0.6652, 0.7254, 0.8215], ["O", 0.9434, 0.9971, 0.9747], ["O", 0.3999, 0.2224, 0.7652], ["O", 0.8467, 0.0611, 0.5911], ["O", 0.3354, 0.2403, 0.6926], ["O", 0.5034, 0.7969, 0.8362], ["O", 0.8773, 0.8836, 0.4611], ["O", 0.2766, 0.4312, 0.9136], ["Hf", 0.601, 0.9069, 0.9044], ["O", 0.5318, 0.4238, 0.9108], ["O", 0.5133, 0.9638, 0.62], ["O", 0.0343, 0.7704, 0.812], ["O", 0.6594, 0.0798, 0.4526], ["O", 0.8663, 0.394, 0.9835], ["O", 0.5273, 0.6433, 0.7779], ["O", 0.3792, 0.7567, 0.7182], ["Hf", 0.5672, 0.2664, 0.7652], ["O", 0.1065, 0.7986, 0.6538], ["Hf", 0.7029, 0.0863, 0.8283], ["Hf", 0.6232, 0.0694, 0.5145], ["O", 0.8713, 0.6605, 0.5669], ["O", 0.1466, 0.3583, 0.7167], ["O", 0.3753, 0.5505, 0.5578], ["Hf", 0.5478, 0.247, 0.8997], ["O", 0.5353, 0.5291, 0.4836], ["O", 0.6814, 0.6122, 0.696], ["Hf", 0.7296, 0.764, 0.554], ["O", 0.5839, 0.3835, 0.5738], ["O", 0.8842, 0.3772, 0.6973], ["Hf", 0.2216, 0.5151, 0.5787], ["Ta", 0.7602, 0.7519, 0.6702], ["O", 0.8162, 0.9916, 0.784], ["O", 0.4672, 0.0141, 0.4971], ["O", 0.4951, 0.4253, 0.7364], ["Hf", 0.0204, 0.6984, 0.6095], ["Hf", 0.8776, 0.3905, 0.9164], ["O", 0.7472, 0.8376, 0.6178], ["O", 0.8901, 0.4334, 0.8536], ["O", 0.6837, 0.9367, 0.5474], ["O", 0.7789, 0.2756, 0.6262], ["O", 0.9259, 0.3539, 0.555], ["Hf", 0.0843, 0.2828, 0.5296], ["Hf", 0.9741, 0.6084, 0.8271], ["O", 0.2733, 0.4142, 0.7809], ["Hf", 0.6747, 0.0128, 0.6111], ["O", 0.7132, 0.7382, 0.4938], ["O", 0.0169, 0.6852, 0.9534], ["Hf", 0.7354, 0.3073, 0.5649], ["O", 0.3533, 0.1799, 0.8977], ["O", 0.1992, 0.5686, 0.9743], ["Ta", 0.3285, 0.3789, 0.7231], ["Hf", 0.9477, 0.0536, 0.9159], ["O", 0.0112, 0.8573, 0.5795], ["Hf", 0.4397, 0.872, 0.6647], ["O", 0.179, 0.2253, 0.4821], ["O", 0.2295, 0.7043, 0.8933], ["O", 0.6023, 0.6692, 0.5723], ["O", 0.3696, 0.366, 0.4591], ["O", 0.525, 0.8474, 0.9571], ["O", 0.3359, 0.9634, 0.7798], ["Hf", 0.7343, 0.3815, 0.8338], ["O", 0.7363, 0.9818, 0.938], ["O", 0.2721, 0.9783, 0.9534], ["Ta", 0.2769, 0.0279, 0.8983], ["O", 0.0636, 0.1184, 0.5515], ["O", 0.84, 0.7942, 0.9771], ["O", 0.544, 0.2124, 0.9588], ["O", 0.4859, 0.9782, 0.7215], ["Hf", 0.9024, 0.8969, 0.8324], ["O", 0.0688, 0.5897, 0.7025], ["O", 0.7321, 0.2298, 0.5037], ["O", 0.1539, 0.8145, 0.7313], ["O", 0.8963, 0.1462, 0.7187], ["O", 0.5949, 0.6136, 0.9725], ["O", 0.7746, 0.5369, 0.9366], ["Ta", 0.2006, 0.2934, 0.9146], ["Hf", 0.1412, 0.5711, 0.9169], ["Ta", 0.9128, 0.5213, 0.5325], ["O", 0.9733, 0.6039, 0.8905], ["O", 0.6225, 0.096, 0.7715], ["O", 0.4155, 0.9236, 0.8922], ["O", 0.165, 0.5925, 0.6294], ["O", 0.8904, 0.6671, 0.649], ["O", 0.6335, 0.15, 0.5706], ["O", 0.925, 0.2204, 0.9421], ["Hf", 0.4464, 0.8227, 0.7683], ["O", 0.6286, 0.8408, 0.7707], ["Hf", 0.6778, 0.9617, 0.7282], ["O", 0.5888, 0.2635, 0.8315], ["Ta", 0.5832, 0.5794, 0.9095], ["O", 0.5966, 0.0809, 0.8808], ["O", 0.6834, 0.4103, 0.7752], ["Hf", 0.1693, 0.8919, 0.7865], ["Ta", 0.3455, 0.7809, 0.8622], ["Ta", 0.7899, 0.2322, 0.6817], ["O", 0.754, 0.6205, 0.7787], ["O", 0.0688, 0.5821, 0.559], ["Hf", 0.9417, 0.1336, 0.7769], ["O", 0.0381, 0.4316, 0.4932], ["O", 0.865, 0.0673, 0.8613], ["O", 0.7171, 0.0679, 0.6716], ["O", 0.6565, 0.2682, 0.7101], ["Hf", 0.5429, 0.5275, 0.5444], ["O", 0.7094, 0.9034, 0.847], ["O", 0.0492, 0.2671, 0.7873], ["O", 0.1906, 0.3492, 0.5695], ["O", 0.7303, 0.307, 0.894], ["Hf", 0.1278, 0.9462, 0.687], ["O", 0.2266, 0.9187, 0.8559]]}, "structure_after_r2scan": {"lattice_angstrom": [[11.361, 0.0, 0.0], [0.0, 11.361, 0.0], [0.0, 0.0, 32.348]], "sites_fractional": [["Ge", 0.9988, 0.9805, 0.4545], ["Ge", 0.2621, 0.2702, 0.4381], ["Ge", 0.0509, 0.5336, 0.4509], ["Ge", 0.2472, 0.7432, 0.4289], ["Ge", 0.4454, 0.9536, 0.4459], ["Ge", 0.7434, 0.2112, 0.4441], ["Ge", 0.4789, 0.47, 0.4374], ["Ge", 0.7777, 0.7657, 0.4454], ["Ge", 0.124, 0.3855, 0.3943], ["Ge", 0.3669, 0.1144, 0.3972], ["Ge", 0.1099, 0.8783, 0.3953], ["Ge", 0.3829, 0.6177, 0.3922], ["Ge", 0.6275, 0.3583, 0.3992], ["Ge", 0.8959, 0.1147, 0.4002], ["Ge", 0.6211, 0.8743, 0.4013], ["Ge", 0.8777, 0.6225, 0.396], ["Ge", 0.9981, 0.251, 0.3531], ["Ge", 0.2431, 0.9949, 0.3516], ["Ge", 0.997, 0.7472, 0.3509], ["Ge", 0.251, 0.5013, 0.35], ["Ge", 0.4981, 0.2417, 0.3535], ["Ge", 0.7509, 0.0027, 0.3556], ["Ge", 0.5063, 0.7516, 0.3521], ["Ge", 0.7477, 0.4942, 0.3541], ["Ge", 0.125, 0.125, 0.3073], ["Ge", 0.375, 0.375, 0.3073], ["Ge", 0.125, 0.625, 0.3073], ["Ge", 0.375, 0.875, 0.3073], ["Ge", 0.625, 0.125, 0.3073], ["Ge", 0.875, 0.375, 0.3073], ["Ge", 0.625, 0.625, 0.3073], ["Ge", 0.875, 0.875, 0.3073], ["Ge", 0.0, 0.0, 0.2634], ["Ge", 0.25, 0.25, 0.2634], ["Ge", 0.0, 0.5, 0.2634], ["Ge", 0.25, 0.75, 0.2634], ["Ge", 0.5, 0.0, 0.2634], ["Ge", 0.75, 0.25, 0.2634], ["Ge", 0.5, 0.5, 0.2634], ["Ge", 0.75, 0.75, 0.2634], ["Ge", 0.125, 0.375, 0.2195], ["Ge", 0.375, 0.125, 0.2195], ["Ge", 0.125, 0.875, 0.2195], ["Ge", 0.375, 0.625, 0.2195], ["Ge", 0.625, 0.375, 0.2195], ["Ge", 0.875, 0.125, 0.2195], ["Ge", 0.625, 0.875, 0.2195], ["Ge", 0.875, 0.625, 0.2195], ["Ge", 0.0, 0.25, 0.1756], ["Ge", 0.25, 0.0, 0.1756], ["Ge", 0.0, 0.75, 0.1756], ["Ge", 0.25, 0.5, 0.1756], ["Ge", 0.5, 0.25, 0.1756], ["Ge", 0.75, 0.0, 0.1756], ["Ge", 0.5, 0.75, 0.1756], ["Ge", 0.75, 0.5, 0.1756], ["Ge", 0.125, 0.125, 0.1317], ["Ge", 0.375, 0.375, 0.1317], ["Ge", 0.125, 0.625, 0.1317], ["Ge", 0.375, 0.875, 0.1317], ["Ge", 0.625, 0.125, 0.1317], ["Ge", 0.875, 0.375, 0.1317], ["Ge", 0.625, 0.625, 0.1317], ["Ge", 0.875, 0.875, 0.1317], ["Ge", 0.9915, 0.0073, 0.0862], ["Ge", 0.2487, 0.2473, 0.0877], ["Ge", 0.0047, 0.4906, 0.0874], ["Ge", 0.2444, 0.7626, 0.0845], ["Ge", 0.5076, 0.9938, 0.0855], ["Ge", 0.7456, 0.2555, 0.0872], ["Ge", 0.5003, 0.5082, 0.0875], ["Ge", 0.7544, 0.7468, 0.0891], ["Ge", 0.1213, 0.3633, 0.0405], ["Ge", 0.3827, 0.129, 0.0446], ["Ge", 0.1167, 0.8976, 0.0368], ["Ge", 0.3808, 0.6391, 0.0436], ["Ge", 0.6279, 0.3884, 0.0423], ["Ge", 0.8486, 0.1169, 0.0419], ["Ge", 0.6439, 0.8694, 0.0415], ["Ge", 0.8786, 0.6194, 0.0465], ["Ge", 0.9533, 0.2601, 0.999], ["Ge", 0.2313, 0.0626, 0.996], ["Ge", 0.9883, 0.7489, 0.0013], ["Ge", 0.2774, 0.4819, 0.0091], ["Ge", 0.4845, 0.2768, 0.0033], ["Ge", 0.7943, 0.9495, 0.9891], ["Ge", 0.5312, 0.7387, 0.9966], ["Ge", 0.7543, 0.5115, 0.9951], ["O", 0.8318, 0.8498, 0.7073], ["O", 0.0417, 0.0021, 0.8055], ["O", 0.6191, 0.8292, 0.6837], ["O", 0.1971, 0.1997, 0.9676], ["O", 0.1661, 0.638, 0.46], ["O", 0.1191, 0.0844, 0.902], ["O", 0.0188, 0.4949, 0.7793], ["O", 0.0603, 0.3918, 0.9228], ["O", 0.6868, 0.735, 0.9009], ["O", 0.0534, 0.0383, 0.6441], ["O", 0.4571, 0.6565, 0.8934], ["Ta", 0.6353, 0.5475, 0.7471], ["Ta", 0.0077, 0.009, 0.5899], ["O", 0.663, 0.5467, 0.854], ["O", 0.3021, 0.9753, 0.6759], ["Ta", 0.031, 0.4291, 0.7223], ["O", 0.8171, 0.2231, 0.8067], ["Hf", 0.3477, 0.0798, 0.7286], ["O", 0.3059, 0.7532, 0.8055], ["O", 0.7613, 0.4719, 0.5329], ["O", 0.1334, 0.5234, 0.8451], ["O", 0.3799, 0.3816, 0.9857], ["O", 0.931, 0.5972, 0.4816], ["O", 0.9485, 0.8733, 0.8955], ["O", 0.3403, 0.8416, 0.458], ["Ta", 0.1383, 0.3839, 0.8116], ["O", 0.8459, 0.7247, 0.8437], ["Hf", 0.2427, 0.6716, 0.6841], ["O", 0.1574, 0.2747, 0.855], ["O", 0.3217, 0.51, 0.6942], ["O", 0.1676, 0.0429, 0.7386], ["O", 0.3522, 0.739, 0.6417], ["Hf", 0.8707, 0.7238, 0.9148], ["Hf", 0.6729, 0.7233, 0.8216], ["O", 0.9468, 0.9912, 0.9753], ["O", 0.4067, 0.2177, 0.7644], ["O", 0.8548, 0.0495, 0.5894], ["O", 0.3579, 0.2342, 0.6908], ["O", 0.5107, 0.7959, 0.8357], ["O", 0.8742, 0.8806, 0.4589], ["O", 0.2761, 0.4201, 0.909], ["Hf", 0.6061, 0.9042, 0.9038], ["O", 0.5356, 0.4208, 0.9083], ["O", 0.5201, 0.9552, 0.6187], ["O", 0.0431, 0.773, 0.8117], ["O", 0.6619, 0.0784, 0.45], ["O", 0.8672, 0.3898, 0.9837], ["O", 0.5352, 0.6406, 0.778], ["O", 0.3868, 0.7526, 0.7183], ["Hf", 0.575, 0.2636, 0.7645], ["O", 0.1161, 0.7898, 0.6542], ["Hf", 0.7088, 0.0844, 0.8282], ["Hf", 0.6332, 0.0616, 0.5124], ["O", 0.8818, 0.6511, 0.5666], ["O", 0.1632, 0.343, 0.7105], ["O", 0.3841, 0.5409, 0.5563], ["Hf", 0.548, 0.2437, 0.8987], ["O", 0.5423, 0.5252, 0.482], ["O", 0.6906, 0.6065, 0.6964], ["Hf", 0.7391, 0.7557, 0.5541], ["O", 0.5909, 0.3742, 0.571], ["O", 0.8984, 0.362, 0.6959], ["Hf", 0.2323, 0.5068, 0.5792], ["Ta", 0.7679, 0.7459, 0.67], ["O", 0.8243, 0.9895, 0.7843], ["O", 0.4757, 0.0093, 0.4956], ["O", 0.5027, 0.4222, 0.7378], ["Hf", 0.031, 0.6906, 0.6094], ["Hf", 0.8784, 0.3836, 0.9171], ["O", 0.7537, 0.8302, 0.6168], ["O", 0.897, 0.4275, 0.8545], ["O", 0.691, 0.9273, 0.5453], ["O", 0.7844, 0.2683, 0.6245], ["O", 0.935, 0.3456, 0.5537], ["Hf", 0.0947, 0.2744, 0.5299], ["Hf", 0.9811, 0.6123, 0.8256], ["O", 0.2712, 0.403, 0.7807], ["Hf", 0.6809, 0.0052, 0.6093], ["O", 0.7225, 0.7264, 0.4937], ["O", 0.0205, 0.6809, 0.9535], ["Hf", 0.7427, 0.2998, 0.5628], ["O", 0.3509, 0.1765, 0.8955], ["O", 0.2112, 0.5655, 0.9706], ["Ta", 0.3358, 0.3692, 0.7225], ["Hf", 0.9481, 0.0486, 0.9173], ["O", 0.0219, 0.8483, 0.579], ["Hf", 0.4475, 0.8652, 0.6641], ["O", 0.189, 0.2198, 0.4817], ["O", 0.236, 0.7008, 0.8919], ["O", 0.6115, 0.661, 0.5714], ["O", 0.3709, 0.3692, 0.4567], ["O", 0.53, 0.8393, 0.9554], ["O", 0.3449, 0.9609, 0.7788], ["Hf", 0.7404, 0.38, 0.8341], ["O", 0.741, 0.9787, 0.9378], ["O", 0.2787, 0.9739, 0.9532], ["Ta", 0.279, 0.0235, 0.8981], ["O", 0.0756, 0.1114, 0.5522], ["O", 0.8431, 0.792, 0.9767], ["O", 0.5414, 0.2115, 0.9575], ["O", 0.4957, 0.9733, 0.7206], ["Hf", 0.9105, 0.8982, 0.8327], ["O", 0.0805, 0.5679, 0.7024], ["O", 0.7407, 0.2232, 0.5016], ["O", 0.1607, 0.8097, 0.7316], ["O", 0.8956, 0.132, 0.7182], ["O", 0.5979, 0.6084, 0.9717], ["O", 0.7786, 0.5331, 0.9365], ["Ta", 0.1941, 0.2866, 0.9135], ["Hf", 0.1458, 0.5678, 0.915], ["Ta", 0.923, 0.5132, 0.5321], ["O", 0.9793, 0.6074, 0.8887], ["O", 0.6323, 0.0937, 0.7701], ["O", 0.4193, 0.9205, 0.8915], ["O", 0.1751, 0.586, 0.6293], ["O", 0.8994, 0.6639, 0.6487], ["O", 0.6429, 0.1416, 0.5683], ["O", 0.9293, 0.2167, 0.9428], ["Hf", 0.4549, 0.8192, 0.768], ["O", 0.6377, 0.8379, 0.7701], ["Hf", 0.6881, 0.9579, 0.7277], ["O", 0.5957, 0.26, 0.8301], ["Ta", 0.5884, 0.576, 0.9091], ["O", 0.5991, 0.078, 0.8801], ["O", 0.6936, 0.4054, 0.7748], ["Hf", 0.1767, 0.8919, 0.7861], ["Ta", 0.3523, 0.7785, 0.8614], ["Ta", 0.7955, 0.2245, 0.6801], ["O", 0.7622, 0.6163, 0.7794], ["O", 0.0802, 0.5737, 0.5586], ["Hf", 0.9468, 0.1328, 0.7758], ["O", 0.0505, 0.4243, 0.4934], ["O", 0.8697, 0.0653, 0.8617], ["O", 0.7212, 0.0621, 0.6695], ["O", 0.6642, 0.2656, 0.7087], ["Hf", 0.5517, 0.5207, 0.5428], ["O", 0.7147, 0.9026, 0.8467], ["O", 0.0453, 0.2814, 0.7768], ["O", 0.1999, 0.3417, 0.5696], ["O", 0.7328, 0.3014, 0.8937], ["Hf", 0.1358, 0.9396, 0.6867], ["O", 0.2329, 0.9163, 0.8544]]}, "definitions": "The barrier for holes is the channel's valence edge less the insulator's, and that for electrons is the insulator's conduction edge less the channel's. By our own rule, the glass's valence edge passes over one filled level for every 20 anions, which in oxides usually puts it 0.2 to 0.7 eV under the highest, and with nitrogen can put it further. Its conduction edge passes over up to as many empty levels that are spread over fewer than ten atoms.", "run_times": ["r²SCAN and HSE06 on the channel's crystal in our DFT code (8 atoms): 44 s on 16 vCPUs (Intel Xeon).", "melt, quench and vibrations of the glass with PET-MAD, 6 runs (104 atoms): 1,465 to 3,469 s each on 4 vCPUs (AMD EPYC, Intel Xeon).", "r²SCAN relaxation of the glass in our DFT code, 6 runs (104 atoms): 164 to 480 s each on 16 vCPUs (AMD EPYC).", "levels of the glass in our DFT code, once with HSE06 and twice with dielectric-dependent PBE0, 6 runs (104 atoms): 425 to 805 s each on 16 vCPUs (AMD EPYC, Intel Xeon).", "melt and quench of the insulator on the channel with PET-MAD, 10 runs (230 atoms): 439 to 1,492 s each on 16 vCPUs (AMD EPYC, Intel Xeon).", "r²SCAN relaxation of the stack in our DFT code, 10 runs (230 atoms): 470 to 697 s each on 16 vCPUs (AMD EPYC, Intel Xeon)."]}